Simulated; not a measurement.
{"what": "Modifying a surface, as before an etch: added H, on bare Rh(111)", "coverage": "3 H atoms in the cell, which is 4.0 per nm², or 1/4 for each (1×1) cell of the unreconstructed face", "series": "The coverage changes, through 1, 3, 4, 6, 9, 12 and 18 in the cell.", "method": "Plane-wave PAW DFT in our DFT code, with a smooth cutoff centred on 570 eV, a shifted 4×4 mesh, a dipole correction, and Gaussian smearing of 0.2 eV, extrapolated to zero. Slabs and gases were relaxed in r²SCAN+rVV10. RPBE and rev-vdW-DF2 are single points on the r²SCAN+rVV10 structures and lattice, and of those only rev-vdW-DF2 has dispersion. The cell keeps the untreated lattice, so a modified layer can be strained. Energies have no zero-point, thermal or spin–orbit terms, and none is a barrier. Each slab's energy had a search for lower electronic states, spin-polarised ones included. Each gas is the lowest of a few shapes, in each functional's own lowest spin, which needn't be the measured ground state.", "starting_surface": "Rh₆₀, over 74.6 Å². The slab was cut from the bulk crystal, with 5 atomic layers. The lowest 2 are held at the bulk's places.", "search": "Basin hopping with short anneals, on the learned potentials PET-MAD-XS and PET-MAD-S (1.6), which have no spin, tried 8,322 structures, with the added atoms on the surface, in its bonds and beneath it. The lowest structures with other added elements were also tried here, first on a learned potential. The surface's own atoms could move, but none was added or lost. A structure didn't count if a molecule had come off (but for a hydride that hydrogen bonds hold), if two like added atoms had bonded, if one lay among the held atoms, or if it stood over 6 Å above the starting top. DFT calculated 17 of them, among them 1 with the fcc and hcp hollows swapped, and relaxed 6, with PET-MAD-S choosing the optimiser's steps. The lowest in this cell needn't be the real surface's form, nor one that it can reach.", "known_errors": "This kind's check against measurements passed for structures, and missed for energies and levels. In r²SCAN+rVV10, 25 bond lengths of adatoms on metals, Si and Ge were off by a mean 1.3% (0.03 Å), and the commonest site was right in all 30 layers, though for I on Ni(100) the lowest structure was a rebuilt one, and not the measured overlayer. It overbound H, O, Cl and I on metals by a mean 12% of the bond to the free atom (0.41 eV in 14 cases, against a mark of 8%), and by 28% in the four with a halogen. On those 14, rev-vdW-DF2 erred by 12% and RPBE by 5%. They take the lowest calculated coverage, which can be below the measured one. In r²SCAN+rVV10, eight changes of a work function, ionisation energy or electron affinity were off by a mean 38% (0.51 eV, against a mark of 25%), and 11 of 12 measured signs were right. The largest error was 87% (2.6 eV), for O on diamond, where the search found a rebuilt layer that the real surface needn't have. Against nine measured enthalpies of reactions among main-group gases, the bare electronic energies were off by a mean 2% (0.16 eV) in r²SCAN+rVV10, 8% in RPBE, 5% in rev-vdW-DF2 and 2% in HSE06. Against four of tungsten's fluorides, which also lack spin–orbit coupling, r²SCAN+rVV10 overbound by a mean 7% (0.9 eV). Removal energies haven't been checked against measurements, and aren't etch rates. They can jump by several eV between coverages, with how well the hole heals. Of about 1,600 whose remaining atoms another calculation also reached, a fifth were over 10% lower with the rest in its lowest known form. RPBE's removal energies can be far below the others'. In one test each on Si, TiN and HfO₂, relaxing the slabs in RPBE at its own volume raised them by 1, 5 and 19% (up to 0.65 eV), which closed under a fifth of that difference. A second search, twice as hard and from another seed, ended over 0.05 eV a cell above or below the first in 3 of 78 plain overlayers, and in 33 of 76 rebuilt layers. Those 33 differed by a median 3% of the mean reaction energy (0.04 eV), and four by over 10%. On the same structures and one k-point, VASP differed from our DFT code by a mean 0.7% in both 173 reaction energies (0.01 eV) and 100 removal energies (0.03 eV).", "doubts": ["Some of these results are doubtful; see the notes after them."], "lowest_structure_in_r²SCAN+rVV10": "The added atoms lie on the surface, and break none of its back bonds.", "reaction_energies_eV (negative is downhill)": [{"reaction": "1/2 H₂(g) → H(surface)", "mean_from_the_starting_surface": {"r²SCAN+rVV10": -0.62, "RPBE": -0.37, "rev-vdW-DF2": -0.52}, "methods_on_its_sign": "they agree", "mean_from_1_to_3_in_the_cell": {"r²SCAN+rVV10": -0.62, "RPBE": -0.37, "rev-vdW-DF2": -0.52}}, {"reaction": "H(g) → H(surface)", "mean_from_the_starting_surface": {"r²SCAN+rVV10": -2.96, "RPBE": -2.65, "rev-vdW-DF2": -2.95}, "methods_on_its_sign": "they agree"}], "taking_off_an_atom": {"about": "The energy to take one atom of the surface into the gas, alone or with ligands from within 5 Å. PET-MAD-S ranked up to 12 unlike atoms that have enough within that reach, mostly with only their own and the nearest others, and DFT relaxed what the easiest of those left behind. That had no further search, so each value is an upper bound on its reaction's energy in this cell. A lone atom was taken from a modified site. Bonds and moves are net changes, since a like atom can drop into the hole. Only these products were tried.", "from_this_surface": [{"leaves_as": "Rh(g)", "its_unpaired_electrons_in_r²SCAN+rVV10": 3, "energy_eV": {"r²SCAN+rVV10": 7.11, "RPBE": 6.04, "rev-vdW-DF2": 7.35}, "methods_on_the_sign": "they agree", "bonds_cut": {"Rh–Rh": 9, "Rh–H": 2}, "atoms_tried": 2, "largest_move_of_the_rest_Å": 0.15, "doubts": ["Some of these results are doubtful; see the notes after them."], "notes_on_the_results": {"doubts": ["It's magnetic in r²SCAN+rVV10 (10.7 μB over all atoms) but hardly or not at all in RPBE, so that may be r²SCAN's known excess of magnetism.", "In r²SCAN+rVV10 the program warned of: unconfirmed state.", "In RPBE the program warned of: unconfirmed state.", "In rev-vdW-DF2 the program warned of: unconfirmed state."]}}], "from_the_starting_surface": [{"leaves_as": "Rh(g)", "its_unpaired_electrons_in_r²SCAN+rVV10": 3, "energy_eV": {"r²SCAN+rVV10": 7.18, "RPBE": 6.11, "rev-vdW-DF2": 7.41}, "methods_on_the_sign": "they agree", "bonds_cut": {"Rh–Rh": 9}, "atoms_tried": 1, "largest_move_of_the_rest_Å": 0.04, "doubts": ["Some of these results are doubtful; see the notes after them."], "notes_on_the_results": {"doubts": ["It's magnetic in r²SCAN+rVV10 (10.7 μB over all atoms) but hardly or not at all in RPBE, so that may be r²SCAN's known excess of magnetism.", "In r²SCAN+rVV10 the program warned of: unconfirmed state.", "In RPBE the program warned of: unconfirmed state.", "In rev-vdW-DF2 the program warned of: unconfirmed state."]}}]}, "the_modified_layer": {"about": "All in r²SCAN+rVV10, as means over each group. For the surface's own atoms, two numbers are the values before and after the modification. Bonds are judged by distance. A back bond joins two of the starting surface's atoms, other than H and terminal groups, and counts as broken once it's 25% longer or another atom has gone into it. ICOHP (more negative for a stronger covalent bond, and not a bond energy) and the bond order ICOBI come from our DFT code's own, still provisional projection, and compare only between bonds of the same elements. Bader's charges are left out where their basins are in doubt. Löwdin's depend on the projection, and show only trends.", "added_atoms": [{"atoms": "3 H, bonded to 3 Rh, in an fcc hollow", "height_over_those_Å": 0.96, "Bader_charge_e": -0.18, "Löwdin_charge_e": -0.16, "H–Rh": {"length_Å": 1.842, "ICOHP_eV": -1.63, "ICOBI": 0.24}}], "lowest_and_highest_added_atom_over_the_starting_top_Å": [0.99, 0.99], "mean_distance_to_the_nearest_like_added_atom_Å": {"H": 2.74}, "the_surface's_atoms": [{"atoms": "3 Rh, bonded to 1 H of the added atoms", "rise_Å": 0.02, "Bader_charge_e": [-0.05, 0.01], "change_of_Löwdin_charge_e": 0.06, "size_of_the_Hirshfeld_moment_μB": [0.26, 0.19], "back_bonds_an_atom": {"before": 9.0, "kept": 9.0}, "kept_back_bonds": {"to": "Rh", "length_Å": [2.668, 2.673], "ICOHP_eV": [-1.27, -1.21], "ICOBI": [0.255, 0.235]}}, {"atoms": "3 Rh, bonded to 2 H of the added atoms", "rise_Å": 0.05, "Bader_charge_e": [-0.05, 0.07], "change_of_Löwdin_charge_e": 0.1, "size_of_the_Hirshfeld_moment_μB": [0.26, 0.16], "back_bonds_an_atom": {"before": 9.0, "kept": 9.0}, "kept_back_bonds": {"to": "Rh", "length_Å": [2.668, 2.699], "ICOHP_eV": [-1.27, -1.1], "ICOBI": [0.255, 0.213]}}], "broken_back_bonds_in_the_cell": 0, "the_cell's_net_and_summed_absolute_moments_μB": {"before": [8.81, 10.3], "after": [1.62, 10.1], "note": "5.9 of that last sum lies on the held atoms at the slab's back, and not in the modified layer."}}, "levels_eV": {"work_function_before_and_after": {"r²SCAN+rVV10": [5.24, 5.31], "RPBE": [4.99, 5.05], "rev-vdW-DF2": [5.44, 5.48]}, "its_change": {"r²SCAN+rVV10": 0.07, "RPBE": 0.06, "rev-vdW-DF2": 0.03}}, "other_structures": {"others_that_r²SCAN+rVV10_relaxed_to_within_0.01_to_0.2_eV_a_cell": 3, "some_with_other_sites_or_bonds (which needn't be the next lowest)": [{"r²SCAN+rVV10_energy_above_this_one_eV_a_cell": 0.07, "added_atoms": "2 H bonded to 3 Rh, in an hcp hollow; 1 H bonded to 3 Rh, in an fcc hollow. Broken bonds of the surface's own: 0."}, {"r²SCAN+rVV10_energy_above_this_one_eV_a_cell": 0.46, "added_atoms": "3 H bonded to 3 Rh. Broken bonds of the surface's own: 46. New ones: 46."}]}, "structure": {"about": "Relaxed in r²SCAN+rVV10, in Cartesian Å, and without its 36 deepest atoms.", "cell": [[9.279, 0.0, 0.0], [-4.639, 8.036, 0.0], [0.0, 0.0, 28.0]], "added": ["H 4.62 5.33 11.69", "H -2.29 6.70 11.69", "H -0.02 0.03 11.69"], "others": ["Rh -3.07 5.32 10.75", "Rh 1.57 0.04 10.75", "Rh 3.82 6.70 10.75", "Rh 3.85 3.99 10.71", "Rh -0.79 1.37 10.71", "Rh -0.74 6.70 10.71", "Rh 3.88 1.35 10.70", "Rh 1.55 2.69 10.70", "Rh 6.17 0.00 10.70", "Rh -0.76 4.01 10.70", "Rh 1.53 5.35 10.70", "Rh 6.19 2.66 10.70", "Rh 5.41 6.70 8.56", "Rh 5.41 4.02 8.55", "Rh -1.55 8.03 8.55", "Rh -1.55 5.36 8.55", "Rh 3.10 5.36 8.55", "Rh 0.77 1.33 8.55", "Rh 3.10 8.03 8.55", "Rh 0.77 4.02 8.54", "Rh 5.41 1.34 8.54", "Rh 0.77 6.70 8.54", "Rh 3.09 2.68 8.54", "Rh 7.73 2.68 8.54"]}, "second_search": {"method": "A random sample of series was searched again, twice as hard and from another seed, with the same DFT. The rest of this record is the first search's.", "lowest_structure_in_r²SCAN+rVV10": "The added atoms lie on the surface, and break none of its back bonds.", "mean_energy_of 1/2 H₂(g) → H(surface), eV": {"r²SCAN+rVV10": -0.62, "RPBE": -0.37, "rev-vdW-DF2": -0.52}, "change_of_the_work_function_eV": {"r²SCAN+rVV10": 0.07, "RPBE": 0.06, "rev-vdW-DF2": 0.03}}, "notes_on_the_results": {"doubts": ["It's magnetic in r²SCAN+rVV10 (10.1 μB over all atoms) but hardly or not at all in RPBE, so that may be r²SCAN's known excess of magnetism.", "Of the starting surface: It's magnetic in r²SCAN+rVV10 (10.3 μB over all atoms) but hardly or not at all in RPBE, so that may be r²SCAN's known excess of magnetism."]}, "run_times": ["r²SCAN+rVV10 relaxation of the starting surface in our DFT code, with other functionals' single points (60 atoms): 2,460 s on 16 vCPUs (AMD EPYC).", "r²SCAN+rVV10 relaxations of a gas in our DFT code, with other functionals' single points, 3 runs (1 to 2 atoms): 29 to 394 s each on 8 vCPUs (AMD EPYC).", "relaxations with the treatment undone, on the learned potential PET-MAD-S (1.6): 12 s on 32 vCPUs (AMD EPYC 9755).", "r²SCAN+rVV10 relaxations of the surfaces that products leave behind, in our DFT code, with other functionals' single points, 2 runs (59 to 62 atoms): 1,596 to 3,251 s each on 32 vCPUs (AMD EPYC).", "basin hopping on the learned potentials PET-MAD-XS and PET-MAD-S (1.6), 4 runs (63 atoms): 436 to 1,332 s each on 16 vCPUs (AMD EPYC, Intel Xeon).", "r²SCAN+rVV10 relaxations of a coverage's candidates in our DFT code, with other functionals' single points, 4 runs (63 atoms): 1,897 to 12,754 s each on 32 vCPUs (AMD EPYC, Intel Xeon).", "relaxations with a learned potential, and not DFT (63 atoms): 1 s on one shared H100."]}